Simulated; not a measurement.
{"formula": "TlInAs2O7", "space_group": "P-1", "property": "band gap", "method": {"name": "HSE06, without phonons or spin–orbit coupling, but for the values that name the coupling", "program": "dft", "known_error": "In our tests on crystals other than halides to which it gave 4 to 6 eV, HSE06 missed 14 measured band gaps by 0.4 eV on average, nearly always too narrow, and 28 edges of absorption by as much, either way."}, "notes": ["HSE06's band edges were sought on its k-mesh, at points where the ground state's bands lie at or near their edges, and where its own levels pointed to a narrower gap. So a place that symmetry doesn't fix is usually taken from those bands, and is only rough.", "The change that spin–orbit coupling makes to the gap is from HSE06 made self-consistent with it.", "Coordinates of k are in the reciprocal axes of the conventional cell."], "values": {"band_gap_eV": 4.72, "gap_type": "indirect", "valence_top_at": "near k = (0.54, 0.43, −0.07)", "conduction_bottom_at": "near k = (0.2, 0.06, −0.09)", "least_direct_gap_eV": 4.75, "least_direct_gap_at": "near k = (0.2, 0.06, −0.09)", "band_gap_with_spin_orbit_eV": 4.7, "least_direct_gap_with_spin_orbit_eV": 4.73}, "structure": {"cell": {"a": 7.842, "b": 8.641, "c": 10.551, "alpha": 88.75, "beta": 89.97, "gamma": 74.35}, "sites": [["Tl", "2i", 0.1529, 0.4599, 0.1783], ["Tl", "2i", 0.1811, 0.9406, 0.3188], ["In", "2i", 0.2358, 0.2309, 0.6015], ["In", "2i", 0.2378, 0.7383, 0.9053], ["As", "2i", 0.1269, 0.6691, 0.6017], ["As", "2i", 0.1572, 0.1486, 0.9267], ["As", "2i", 0.4325, 0.3271, 0.8579], ["As", "2i", 0.4496, 0.7974, 0.6323], ["O", "2i", 0.0081, 0.2866, 0.0079], ["O", "2i", 0.0104, 0.7807, 0.4823], ["O", "2i", 0.0756, 0.7776, 0.7339], ["O", "2i", 0.1069, 0.1739, 0.7719], ["O", "2i", 0.1025, 0.485, 0.6176], ["O", "2i", 0.1882, 0.9648, 0.9883], ["O", "2i", 0.2653, 0.4926, 0.8691], ["O", "2i", 0.3306, 0.9734, 0.5717], ["O", "2i", 0.3411, 0.2612, 0.4187], ["O", "2i", 0.3502, 0.6541, 0.5682], ["O", "2i", 0.3642, 0.1858, 0.9537], ["O", "2i", 0.3757, 0.6588, 0.0833], ["O", "2i", 0.4522, 0.7728, 0.7903], ["O", "2i", 0.4571, 0.2544, 0.7107]], "relaxed_in": "r²SCAN", "starting_structure": "a calculated one from the Materials Project"}, "ground_state": {"method": "r²SCAN", "program": "dft", "energy_above_hull_meV_per_atom": 0, "band_gap_eV": 3.87, "band_gap_with_spin_orbit_eV": 3.86, "magnetic_order": "none"}, "run_times": {"this_property": ["HSE06 single point with band energies, 2 runs (44 atoms, 8 k-points): 33 s (bands at 2 k-points) and 42 s (bands at 6 k-points) on 32 vCPUs (AMD EPYC).", "HSE06+SOC single point with band energies (44 atoms, 8 k-points, bands at 2 k-points): 4.3 min on 32 vCPUs (AMD EPYC).", "Together these used 2.9 vCPU-hours."]}}